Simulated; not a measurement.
{"formula": "OsCl4", "space_group": "Cmmm", "property": "Bader charges", "method": {"name": "r²SCAN+rVV10, with Bader's analysis of the density", "program": "our DFT code", "known_error": "In our tests on over 100 crystals, our DFT code's and VASP's mean charges of an element differed by 0.01 e in the median, and by about 0.3 e at most, in perchlorates, where our DFT code's match a calculation with all the electrons."}, "notes": ["A Bader charge is not an oxidation state: in a salt it's usually smaller, and in an alloy it also counts how the atoms share the space.", "Our own script averages the atoms' charges, and gives any maximum of the density on a bond between two like atoms of a non-metal or metalloid to those atoms.", "The values leave out spin–orbit coupling.", "The remaining notes are on the crystal's structure and ground state.", "Without a U, the gap in r²SCAN+rVV10 of a compound with moments on an open d shell can be several times too narrow.", "The magnetic orders were compared without spin–orbit coupling, which is strong on Os, and can change which is lowest.", "r²SCAN+rVV10 can choose the wrong magnetic order, or give one to a crystal that really has none."], "caution": "The crystal's structure or ground state is in some doubt; see the notes after the results.", "structure": {"cell": {"a": 7.949, "b": 8.169, "c": 3.585}, "sites": [["Os", "2a", 0, 0, 0], ["Cl", "4g", 0.2846, 0, 0], ["Cl", "4j", 0, 0.1911, 0.5]], "relaxed_in": "r²SCAN+rVV10", "starting_structure": "a calculated one from the Materials Project"}, "values": {"mean_charges_e": {"Os": 1.48, "Cl": -0.37}, "mean_basin_volumes_Å3": {"Os": 14.0, "Cl": 25.6}}, "ground_state": {"method": "r²SCAN+rVV10", "program": "our DFT code", "energy_above_hull_meV_per_atom": 0, "magnetic_order": "antiferromagnetic"}, "notes_on_the_results": {"notes": ["The remaining notes are on the crystal's structure and ground state.", "Learned potentials relaxed some other structures of this formula and put them higher, and DFT didn't calculate them, so one may still be lower.", "By the formula's charges, its Os has four 5d electrons, and in an octahedron spin–orbit coupling usually leaves such an ion with no moment (J = 0). So the real crystal may well have no moments on Os, and no order of them. In our tests K₂OsBr₆ and Ba₂YIrO₆ kept their moments even with the coupling, though both are really non-magnetic (Warzanowski et al., doi:10.1103/PhysRevB.108.125120, 2023; and Hammerath et al., arXiv:1707.06027, 2017)."]}, "run_times": {"this_property": ["Our DFT code, r²SCAN+rVV10 single point with Bader charges (10 atoms, 192 k-points, spin-polarised): 14 s on 16 vCPUs (AMD EPYC)."]}}